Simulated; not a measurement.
{"series": "Cl atoms in place of O in amorphous In–Ga–Zn oxides in which Zn is 1/5 of the cations", "what_changes": "how much of the rest is Ga, in place of In, and the rate of cooling where the members' names differ in it", "about": "These values are gathered from the members' own records, and the series may have further members that aren't given here. A pair of members is compared in the methods that have both. The methods disagree on it if two put it in opposite orders, each by more than any stated margin, and it's otherwise too close to tell if one is within that margin. Signs are counted likewise. A percentage is null where the mean size is within the margin. Agreement between methods doesn't show that they're right.", "quantities": [{"quantity": "the mean over sites of the barrier of the lowest hop found at charge +1 (Cl moves to another place), in eV", "methods_and_checks": ["Plane-wave PAW DFT in our DFT code, in periodic amorphous cells of about 72 metal atoms that a learned potential quenched and r²SCAN relaxed. r²SCAN found the structures, and the hybrids are single points there. DD-PBE0 has 1/ε∞ of exact exchange, and HISS is a double range-separated hybrid. Each site is an O that was chosen at random, apart from its cell's others. \"HSE06, relaxed\" is no single point, but has each structure converged again in HSE06. At each charge DFT relaxed starting structures about the site. Where a first round of those gave a form of the wanted sort, with an even number of electrons, a learned potential proposed more. The lowest form of that sort was taken, which needn't be the lowest in the cell. Where hops were searched, it then settled, step by step, into any lower minimum that it reaches with its charge kept, either over less than 0.2 eV or, if that minimum is no hop away, by a way no higher than its lowest hop. The film wasn't annealed about it. At +1 it's the ion Cl⁻ at the chosen O's site, or within 2.5 Å of it. At −1, r²SCAN searched for a form that traps two further electrons on metals, of which one lies within 4.2 Å of that site or of the ion. Where there is none, or the level (+1/−1) lies over the conduction edge, it's a shallow donor as far as this search shows, and any such trap is at most metastable. Its starts had the ion at or beside its site, so that form and level are for an ion that has had no time to diffuse away. Parting into a neutral vacancy and a distant ion is often lower, and is estimated apart, where both were calculated. That adds the vacancy's formation energy to that of the added ion that is its cell's lowest in r²SCAN, with no interaction or barrier. Charge 0 wasn't searched, since all three traps of one electron that we tested gave it to the band in a larger cell. A hop moves the defect by over 1.5 Å, or changes which anions are bonded to each other. It keeps its charge all the way, and in r²SCAN has a barrier back of at least 0.15 eV. Ways on which the charge leaves for a band weren't aimed at, and don't count. A move of under 2.5 Å counts only if the ion both loses a metal and gains one. Changing places with an O was hardly searched. A hop may only cross the void that it's in, and leaving that can take several times as much, so the lowest doesn't show how mobile it is. Its hops were aimed at places between the film's atoms. Most leave its own site vacant, though an O may move in. Those by way of a second vacancy, which may be far lower, weren't searched. A hop's barrier is r²SCAN's highest saddle over the start, with no zero-point energy or correction for images. Where it has several, those within 0.1 eV of that one were tested too, and some lower ones, as where its prefactor is large. Its rate adds the waiting time over any of them that lengthens the wait by a quarter or more in some method. An untested one may still be the slowest. A rate is along that one way, and counts no time in any minimum but the start. A hop's end may fall further. A single hop may be undone, so these aren't the activation energies of diffusion. A hop is a site's lowest of its sort in r²SCAN, even where the defect would sooner ionise. A site has no value where none of that sort was converged, and may have none where its search suggests a lower one, so those that have one needn't be typical. Nor has it one in a method in which the hop is shallow, with a filled level at its start or a counted saddle over the conduction edge or within 0.3 eV of it. Of a site's hops that end with the same sort of bonds among anions, only the lowest counts, and none does where a lower way was left unjoined. Two sites that lead to one form and hop count once. The methods share their sites, so they can agree on a difference that is only the sites' scatter. At 14 sites of seven such defects in two compositions, r²SCAN's search was repeated with about twice the starts and paths. Two, of F and Cl in an O's place, found lower starts and hadn't ended. Of the others' 14 lowest barriers, eight stayed within 0.05 eV, and six fell, by 3 to 23%, so a lower hop is often missed. Converged again in cells four times as large, in r²SCAN at the lower cutoff, 13 barriers moved by 0.06 eV (root mean square; 4% of their mean), and one of them by about 20%. Another, which moves 26 atoms, didn't converge there. At the same structures, 94 r²SCAN barriers, none of them O₂'s, differed in VASP by 0.05 eV (root mean square; 4% of their mean), and the oxide ion's by 9%. Against the RPA at the same structures, 131 barriers of F, Cl, N₂ and the oxide ion differed by 8% in r²SCAN, 4% in HSE06, 5% in DD-PBE0 and 14% in HISS (root mean squares, over their mean of 1.3 eV). These defects' prefactors weren't tested, and nor was the harmonic approximation. We know of no measured barrier or rate that is surely this defect's, so these values are unchecked."], "members": [{"member": "In:Ga:Zn = 3:1:1, cooled at 10 K/ps", "note": "Over 7 of 8 sites, with a standard error of about 0.33.", "r²SCAN": 1.8, "HSE06": 1.77, "DD-PBE0": 1.78, "HISS": 1.79, "HSE06, relaxed": 1.78}, {"member": "In:Ga:Zn = 2:2:1, cooled at 10 K/ps", "note": "Over 6 of 8 sites, with a standard error of about 0.24. Those that have it needn't be typical.", "r²SCAN": 1.3, "HSE06": 1.34, "DD-PBE0": 1.35, "HISS": 1.42, "HSE06, relaxed": 1.32}], "agreement": {"margin": 0.47, "all methods": {"on_each_member's_sign": {"agree": 2, "disagree": 0}, "on_each_pair's_order": {"agree": 0, "disagree": 0, "too_close_to_tell": 1}}, "HSE06 against r²SCAN": {"on_each_member's_sign": {"agree": 2, "disagree": 0}, "on_each_pair's_order": {"agree": 0, "disagree": 0, "too_close_to_tell": 1}, "mean_difference": 0.005, "mean_absolute_difference_as_percent_of_the_mean_size": 2.3, "mean_absolute_difference_in_changes_between_members_as_percent_of_their_mean_size": 14.0}, "DD-PBE0 against r²SCAN": {"on_each_member's_sign": {"agree": 2, "disagree": 0}, "on_each_pair's_order": {"agree": 0, "disagree": 0, "too_close_to_tell": 1}, "mean_difference": 0.015, "mean_absolute_difference_as_percent_of_the_mean_size": 2.3, "mean_absolute_difference_in_changes_between_members_as_percent_of_their_mean_size": 14.0}, "HISS against r²SCAN": {"on_each_member's_sign": {"agree": 2, "disagree": 0}, "on_each_pair's_order": {"agree": 0, "disagree": 0, "too_close_to_tell": 1}, "mean_difference": 0.055, "mean_absolute_difference_as_percent_of_the_mean_size": 4.2, "mean_absolute_difference_in_changes_between_members_as_percent_of_their_mean_size": 26.0}, "HSE06, relaxed against r²SCAN": {"on_each_member's_sign": {"agree": 2, "disagree": 0}, "on_each_pair's_order": {"agree": 0, "disagree": 0, "too_close_to_tell": 1}, "mean_difference": 0.0, "mean_absolute_difference_as_percent_of_the_mean_size": 1.3, "mean_absolute_difference_in_changes_between_members_as_percent_of_their_mean_size": 8.0}}}, {"quantity": "the mean over sites of log10 of the rate per second of the lowest hop found at charge +1 (Cl moves to another place), at 400 °C", "methods_and_checks": ["Plane-wave PAW DFT in our DFT code, in periodic amorphous cells of about 72 metal atoms that a learned potential quenched and r²SCAN relaxed. r²SCAN found the structures, and the hybrids are single points there. DD-PBE0 has 1/ε∞ of exact exchange, and HISS is a double range-separated hybrid. Each site is an O that was chosen at random, apart from its cell's others. \"HSE06, relaxed\" is no single point, but has each structure converged again in HSE06. At each charge DFT relaxed starting structures about the site. Where a first round of those gave a form of the wanted sort, with an even number of electrons, a learned potential proposed more. The lowest form of that sort was taken, which needn't be the lowest in the cell. Where hops were searched, it then settled, step by step, into any lower minimum that it reaches with its charge kept, either over less than 0.2 eV or, if that minimum is no hop away, by a way no higher than its lowest hop. The film wasn't annealed about it. At +1 it's the ion Cl⁻ at the chosen O's site, or within 2.5 Å of it. At −1, r²SCAN searched for a form that traps two further electrons on metals, of which one lies within 4.2 Å of that site or of the ion. Where there is none, or the level (+1/−1) lies over the conduction edge, it's a shallow donor as far as this search shows, and any such trap is at most metastable. Its starts had the ion at or beside its site, so that form and level are for an ion that has had no time to diffuse away. Parting into a neutral vacancy and a distant ion is often lower, and is estimated apart, where both were calculated. That adds the vacancy's formation energy to that of the added ion that is its cell's lowest in r²SCAN, with no interaction or barrier. Charge 0 wasn't searched, since all three traps of one electron that we tested gave it to the band in a larger cell. A hop moves the defect by over 1.5 Å, or changes which anions are bonded to each other. It keeps its charge all the way, and in r²SCAN has a barrier back of at least 0.15 eV. Ways on which the charge leaves for a band weren't aimed at, and don't count. A move of under 2.5 Å counts only if the ion both loses a metal and gains one. Changing places with an O was hardly searched. A hop may only cross the void that it's in, and leaving that can take several times as much, so the lowest doesn't show how mobile it is. Its hops were aimed at places between the film's atoms. Most leave its own site vacant, though an O may move in. Those by way of a second vacancy, which may be far lower, weren't searched. A hop's barrier is r²SCAN's highest saddle over the start, with no zero-point energy or correction for images. Where it has several, those within 0.1 eV of that one were tested too, and some lower ones, as where its prefactor is large. Its rate adds the waiting time over any of them that lengthens the wait by a quarter or more in some method. An untested one may still be the slowest. A rate is along that one way, and counts no time in any minimum but the start. A hop's end may fall further. A single hop may be undone, so these aren't the activation energies of diffusion. A hop is a site's lowest of its sort in r²SCAN, even where the defect would sooner ionise. A site has no value where none of that sort was converged, and may have none where its search suggests a lower one, so those that have one needn't be typical. Nor has it one in a method in which the hop is shallow, with a filled level at its start or a counted saddle over the conduction edge or within 0.3 eV of it. Of a site's hops that end with the same sort of bonds among anions, only the lowest counts, and none does where a lower way was left unjoined. Rates are from harmonic transition-state theory with quantum modes and no thermal expansion, times Skodje and Truhlar's tunnelling factor for a parabolic barrier. A prefactor is one saddle's rate divided by exp(−barrier/kT), so it includes the zero-point energy, which the barrier leaves out. Every method's rate has r²SCAN's prefactor, in which any other mode within 15 cm⁻¹ of zero counts as 15. Two sites that lead to one form and hop count once. The methods share their sites, so they can agree on a difference that is only the sites' scatter. At 14 sites of seven such defects in two compositions, r²SCAN's search was repeated with about twice the starts and paths. Two, of F and Cl in an O's place, found lower starts and hadn't ended. Of the others' 14 lowest barriers, eight stayed within 0.05 eV, and six fell, by 3 to 23%, so a lower hop is often missed. Converged again in cells four times as large, in r²SCAN at the lower cutoff, 13 barriers moved by 0.06 eV (root mean square; 4% of their mean), and one of them by about 20%. Another, which moves 26 atoms, didn't converge there. At the same structures, 94 r²SCAN barriers, none of them O₂'s, differed in VASP by 0.05 eV (root mean square; 4% of their mean), and the oxide ion's by 9%. Against the RPA at the same structures, 131 barriers of F, Cl, N₂ and the oxide ion differed by 8% in r²SCAN, 4% in HSE06, 5% in DD-PBE0 and 14% in HISS (root mean squares, over their mean of 1.3 eV). These defects' prefactors weren't tested, and nor was the harmonic approximation. We know of no measured barrier or rate that is surely this defect's, so these values are unchecked."], "members": [{"member": "In:Ga:Zn = 3:1:1, cooled at 10 K/ps", "note": "Over 7 of 8 sites, with a standard error of about 2.52.", "r²SCAN": -0.6, "HSE06": -0.3, "DD-PBE0": -0.3, "HISS": -0.4, "HSE06, relaxed": -0.3}, {"member": "In:Ga:Zn = 2:2:1, cooled at 10 K/ps", "note": "Over 6 of 8 sites, with a standard error of about 1.82. Those that have it needn't be typical.", "r²SCAN": 3.6, "HSE06": 3.3, "DD-PBE0": 3.2, "HISS": 2.7, "HSE06, relaxed": 3.4}], "agreement": {"margin": 3.57, "all methods": {"on_each_member's_sign": {"agree": 0, "disagree": 0, "too_close_to_tell": 2}, "on_each_pair's_order": {"agree": 0, "disagree": 0, "too_close_to_tell": 1}}, "HSE06 against r²SCAN": {"on_each_member's_sign": {"agree": 0, "disagree": 0, "too_close_to_tell": 2}, "on_each_pair's_order": {"agree": 1, "disagree": 0}, "mean_difference": 0.0, "mean_absolute_difference_as_percent_of_the_mean_size": null, "mean_absolute_difference_in_changes_between_members_as_percent_of_their_mean_size": 14.3}, "DD-PBE0 against r²SCAN": {"on_each_member's_sign": {"agree": 0, "disagree": 0, "too_close_to_tell": 2}, "on_each_pair's_order": {"agree": 0, "disagree": 0, "too_close_to_tell": 1}, "mean_difference": -0.05, "mean_absolute_difference_as_percent_of_the_mean_size": null, "mean_absolute_difference_in_changes_between_members_as_percent_of_their_mean_size": 16.7}, "HISS against r²SCAN": {"on_each_member's_sign": {"agree": 0, "disagree": 0, "too_close_to_tell": 2}, "on_each_pair's_order": {"agree": 0, "disagree": 0, "too_close_to_tell": 1}, "mean_difference": -0.35, "mean_absolute_difference_as_percent_of_the_mean_size": null, "mean_absolute_difference_in_changes_between_members_as_percent_of_their_mean_size": 26.2}, "HSE06, relaxed against r²SCAN": {"on_each_member's_sign": {"agree": 0, "disagree": 0, "too_close_to_tell": 2}, "on_each_pair's_order": {"agree": 1, "disagree": 0}, "mean_difference": 0.05, "mean_absolute_difference_as_percent_of_the_mean_size": null, "mean_absolute_difference_in_changes_between_members_as_percent_of_their_mean_size": 11.9}}}, {"quantity": "the mean over sites of the level (+1/−1) from the conduction edge, in eV", "methods_and_checks": ["Plane-wave PAW DFT in our DFT code, in periodic amorphous cells of about 72 metal atoms that a learned potential quenched and r²SCAN relaxed. r²SCAN found the structures, and the hybrids are single points there. DD-PBE0 has 1/ε∞ of exact exchange, and HISS is a double range-separated hybrid. Each site is an O that was chosen at random, apart from its cell's others. \"HSE06, relaxed\" is no single point, but has each structure converged again in HSE06. At each charge DFT relaxed starting structures about the site. Where a first round of those gave a form of the wanted sort, with an even number of electrons, a learned potential proposed more. The lowest form of that sort was taken, which needn't be the lowest in the cell. Where hops were searched, it then settled, step by step, into any lower minimum that it reaches with its charge kept, either over less than 0.2 eV or, if that minimum is no hop away, by a way no higher than its lowest hop. The film wasn't annealed about it. At +1 it's the ion Cl⁻ at the chosen O's site, or within 2.5 Å of it. At −1, r²SCAN searched for a form that traps two further electrons on metals, of which one lies within 4.2 Å of that site or of the ion. Where there is none, or the level (+1/−1) lies over the conduction edge, it's a shallow donor as far as this search shows, and any such trap is at most metastable. Its starts had the ion at or beside its site, so that form and level are for an ion that has had no time to diffuse away. Parting into a neutral vacancy and a distant ion is often lower, and is estimated apart, where both were calculated. That adds the vacancy's formation energy to that of the added ion that is its cell's lowest in r²SCAN, with no interaction or barrier. Charge 0 wasn't searched, since all three traps of one electron that we tested gave it to the band in a larger cell. A formation energy has the Fermi level at the same method's conduction edge, counts Cl from ½Cl₂ and O from ½O₂ at rest, and has Kumagai and Oba's correction for a charge's images. A level (q/q′) is the Fermi level at which those charges' lowest forms tie. Unless they say otherwise, levels are counted from the same method's conduction edge in the perfect cell, with its atoms at rest, so a positive one is in the band. The valence edge is that cell's highest filled level, and a level under it means that the holes would rather be in the band. Two charges' forms may lie at different places, and what is calculated from both then includes the energy of that move. A site that has no such form, as one that traps nothing, has no value. Two sites that lead to one form count once. The methods share their sites, so they can agree on a difference that is only the sites' scatter. At 30 sites of ten such defects in three compositions, r²SCAN's search was repeated with up to twice the starts and other random shakes. Of their 55 forms, 51 kept their energy within 0.05 eV. The other four differed by 0.3 to 0.5 eV (20 to 35% of r²SCAN's mean gap), two each way, so a search can miss a lower form. The two that fell were among the five traps beside F or Cl, so the level (+1/−1) may well be too high, there by 0.15 eV. In cells four times as large, relaxed again in r²SCAN at the lower cutoff and with no new search, 55 formation energies moved by 0.13 eV, and 39 levels by 0.12 (root mean squares; both about 9% of that gap). Those of charged added O, of two holes and of two trapped electrons moved by up to 0.5. At the same structures, 16 r²SCAN levels differed in VASP by 0.04 eV, and 47 formation energies by 0.08 (root mean squares; 3 and 6% of that gap). At 15 sites this defect's formation energy at +1 was higher there, by 0.13 eV (9%) on average, for a reason that we haven't traced. From each method's conduction edge, 27 two-electron levels of added O, and of N, F or Cl in an O's place, lay on average 0.60 eV higher in r²SCAN than in the RPA with G₀W₀'s edge, and 0.42 higher in HSE06 (20 and 14% of G₀W₀'s gap). DD-PBE0's and HISS's differed from the RPA's by 2 and 4% of it (root mean squares). No energy or level of this defect in an amorphous film was compared with a measurement, so those and their trends with composition are unchecked. In crystals, the enthalpies of making ZnCl₂, GaCl₃ and InCl₃ from their metals' oxides and Cl₂, with O₂ given off, were compared with measured ones, at 298 K and with r²SCAN's harmonic modes. HSE06's were 0.06 eV off for each Cl (a root mean square; 25% of these small enthalpies), within our bar of 0.2 eV, r²SCAN's 28%, DD-PBE0's 24% and HISS's 9%. HSE06's changes between metals were off by 12% of the measured changes, within our bar of 50%. None has dispersion, which would lower these open crystals, so errors may cancel there. HSE06's gap of amorphous InGaZnO₄ is 21% under measured ones, and DD-PBE0's and HISS's are 8 to 9% over."], "members": [{"member": "In:Ga:Zn = 3:1:1, cooled at 10 K/ps", "note": "Over 5 of 8 sites, with a standard error of about 0.17. It leaves out the 3 at which r²SCAN found no trap. At 4 of the 5 the trap is shallow in r²SCAN, and a larger cell may not hold it. Hops were searched at 8 sites, which lets a form settle lower.", "r²SCAN": 1.24, "HSE06": 1.13, "DD-PBE0": 0.81, "HISS": 0.95, "HSE06, relaxed": 1.09}, {"member": "In:Ga:Zn = 2:2:1, cooled at 10 K/ps", "note": "Over 8 of 8 sites, with a standard error of about 0.08. At 5 of the 8 the trap is shallow in r²SCAN, and a larger cell may not hold it. Hops were searched at 8 sites, which lets a form settle lower.", "r²SCAN": 0.91, "HSE06": 0.71, "DD-PBE0": 0.31, "HISS": 0.4, "HSE06, relaxed": 0.66}], "agreement": {"margin": 0.24, "all methods": {"on_each_member's_sign": {"agree": 2, "disagree": 0}, "on_each_pair's_order": {"agree": 1, "disagree": 0}}, "HSE06 against r²SCAN": {"on_each_member's_sign": {"agree": 2, "disagree": 0}, "on_each_pair's_order": {"agree": 1, "disagree": 0}, "mean_difference": -0.155, "mean_absolute_difference_as_percent_of_the_mean_size": 14.4, "mean_absolute_difference_in_changes_between_members_as_percent_of_their_mean_size": 27.3}, "DD-PBE0 against r²SCAN": {"on_each_member's_sign": {"agree": 2, "disagree": 0}, "on_each_pair's_order": {"agree": 1, "disagree": 0}, "mean_difference": -0.515, "mean_absolute_difference_as_percent_of_the_mean_size": 47.9, "mean_absolute_difference_in_changes_between_members_as_percent_of_their_mean_size": 51.5}, "HISS against r²SCAN": {"on_each_member's_sign": {"agree": 2, "disagree": 0}, "on_each_pair's_order": {"agree": 1, "disagree": 0}, "mean_difference": -0.4, "mean_absolute_difference_as_percent_of_the_mean_size": 37.2, "mean_absolute_difference_in_changes_between_members_as_percent_of_their_mean_size": 66.7}, "HSE06, relaxed against r²SCAN": {"on_each_member's_sign": {"agree": 2, "disagree": 0}, "on_each_pair's_order": {"agree": 1, "disagree": 0}, "mean_difference": -0.2, "mean_absolute_difference_as_percent_of_the_mean_size": 18.6, "mean_absolute_difference_in_changes_between_members_as_percent_of_their_mean_size": 30.3}}}, {"quantity": "the mean over sites of the formation energy at charge +1, in eV", "methods_and_checks": ["Plane-wave PAW DFT in our DFT code, in periodic amorphous cells of about 72 metal atoms that a learned potential quenched and r²SCAN relaxed. r²SCAN found the structures, and the hybrids are single points there. DD-PBE0 has 1/ε∞ of exact exchange, and HISS is a double range-separated hybrid. Each site is an O that was chosen at random, apart from its cell's others. \"HSE06, relaxed\" is no single point, but has each structure converged again in HSE06. At each charge DFT relaxed starting structures about the site. Where a first round of those gave a form of the wanted sort, with an even number of electrons, a learned potential proposed more. The lowest form of that sort was taken, which needn't be the lowest in the cell. Where hops were searched, it then settled, step by step, into any lower minimum that it reaches with its charge kept, either over less than 0.2 eV or, if that minimum is no hop away, by a way no higher than its lowest hop. The film wasn't annealed about it. At +1 it's the ion Cl⁻ at the chosen O's site, or within 2.5 Å of it. At −1, r²SCAN searched for a form that traps two further electrons on metals, of which one lies within 4.2 Å of that site or of the ion. Where there is none, or the level (+1/−1) lies over the conduction edge, it's a shallow donor as far as this search shows, and any such trap is at most metastable. Its starts had the ion at or beside its site, so that form and level are for an ion that has had no time to diffuse away. Parting into a neutral vacancy and a distant ion is often lower, and is estimated apart, where both were calculated. That adds the vacancy's formation energy to that of the added ion that is its cell's lowest in r²SCAN, with no interaction or barrier. Charge 0 wasn't searched, since all three traps of one electron that we tested gave it to the band in a larger cell. A formation energy has the Fermi level at the same method's conduction edge, counts Cl from ½Cl₂ and O from ½O₂ at rest, and has Kumagai and Oba's correction for a charge's images. A level (q/q′) is the Fermi level at which those charges' lowest forms tie. Unless they say otherwise, levels are counted from the same method's conduction edge in the perfect cell, with its atoms at rest, so a positive one is in the band. The valence edge is that cell's highest filled level, and a level under it means that the holes would rather be in the band. Two charges' forms may lie at different places, and what is calculated from both then includes the energy of that move. A site that has no such form, as one that traps nothing, has no value. Two sites that lead to one form count once. The methods share their sites, so they can agree on a difference that is only the sites' scatter. At 30 sites of ten such defects in three compositions, r²SCAN's search was repeated with up to twice the starts and other random shakes. Of their 55 forms, 51 kept their energy within 0.05 eV. The other four differed by 0.3 to 0.5 eV (20 to 35% of r²SCAN's mean gap), two each way, so a search can miss a lower form. The two that fell were among the five traps beside F or Cl, so the level (+1/−1) may well be too high, there by 0.15 eV. In cells four times as large, relaxed again in r²SCAN at the lower cutoff and with no new search, 55 formation energies moved by 0.13 eV, and 39 levels by 0.12 (root mean squares; both about 9% of that gap). Those of charged added O, of two holes and of two trapped electrons moved by up to 0.5. At the same structures, 16 r²SCAN levels differed in VASP by 0.04 eV, and 47 formation energies by 0.08 (root mean squares; 3 and 6% of that gap). At 15 sites this defect's formation energy at +1 was higher there, by 0.13 eV (9%) on average, for a reason that we haven't traced. From each method's conduction edge, 27 two-electron levels of added O, and of N, F or Cl in an O's place, lay on average 0.60 eV higher in r²SCAN than in the RPA with G₀W₀'s edge, and 0.42 higher in HSE06 (20 and 14% of G₀W₀'s gap). DD-PBE0's and HISS's differed from the RPA's by 2 and 4% of it (root mean squares). No energy or level of this defect in an amorphous film was compared with a measurement, so those and their trends with composition are unchecked. In crystals, the enthalpies of making ZnCl₂, GaCl₃ and InCl₃ from their metals' oxides and Cl₂, with O₂ given off, were compared with measured ones, at 298 K and with r²SCAN's harmonic modes. HSE06's were 0.06 eV off for each Cl (a root mean square; 25% of these small enthalpies), within our bar of 0.2 eV, r²SCAN's 28%, DD-PBE0's 24% and HISS's 9%. HSE06's changes between metals were off by 12% of the measured changes, within our bar of 50%. None has dispersion, which would lower these open crystals, so errors may cancel there. HSE06's gap of amorphous InGaZnO₄ is 21% under measured ones, and DD-PBE0's and HISS's are 8 to 9% over."], "members": [{"member": "In:Ga:Zn = 3:1:1, cooled at 10 K/ps", "note": "Over 8 of 8 sites, with a standard error of about 0.25. At 3 of the 8 sites r²SCAN found no trap for further electrons at the defect. Hops were searched at 8 sites, which lets a form settle lower.", "r²SCAN": 1.06, "HSE06": 1.27, "DD-PBE0": 1.6, "HISS": 1.65, "HSE06, relaxed": 1.31}, {"member": "In:Ga:Zn = 2:2:1, cooled at 10 K/ps", "note": "Over 8 of 8 sites, with a standard error of about 0.22. Hops were searched at 8 sites, which lets a form settle lower.", "r²SCAN": 1.44, "HSE06": 1.71, "DD-PBE0": 2.1, "HISS": 2.11, "HSE06, relaxed": 1.75}], "agreement": {"margin": 0.36, "all methods": {"on_each_member's_sign": {"agree": 2, "disagree": 0}, "on_each_pair's_order": {"agree": 1, "disagree": 0}}, "HSE06 against r²SCAN": {"on_each_member's_sign": {"agree": 2, "disagree": 0}, "on_each_pair's_order": {"agree": 1, "disagree": 0}, "mean_difference": 0.24, "mean_absolute_difference_as_percent_of_the_mean_size": 19.2, "mean_absolute_difference_in_changes_between_members_as_percent_of_their_mean_size": 15.8}, "DD-PBE0 against r²SCAN": {"on_each_member's_sign": {"agree": 2, "disagree": 0}, "on_each_pair's_order": {"agree": 1, "disagree": 0}, "mean_difference": 0.6, "mean_absolute_difference_as_percent_of_the_mean_size": 48.0, "mean_absolute_difference_in_changes_between_members_as_percent_of_their_mean_size": 31.6}, "HISS against r²SCAN": {"on_each_member's_sign": {"agree": 2, "disagree": 0}, "on_each_pair's_order": {"agree": 1, "disagree": 0}, "mean_difference": 0.63, "mean_absolute_difference_as_percent_of_the_mean_size": 50.4, "mean_absolute_difference_in_changes_between_members_as_percent_of_their_mean_size": 21.1}, "HSE06, relaxed against r²SCAN": {"on_each_member's_sign": {"agree": 2, "disagree": 0}, "on_each_pair's_order": {"agree": 1, "disagree": 0}, "mean_difference": 0.28, "mean_absolute_difference_as_percent_of_the_mean_size": 22.4, "mean_absolute_difference_in_changes_between_members_as_percent_of_their_mean_size": 15.8}}}, {"quantity": "the mean over sites of the formation energy at charge −1, in eV", "methods_and_checks": ["Plane-wave PAW DFT in our DFT code, in periodic amorphous cells of about 72 metal atoms that a learned potential quenched and r²SCAN relaxed. r²SCAN found the structures, and the hybrids are single points there. DD-PBE0 has 1/ε∞ of exact exchange, and HISS is a double range-separated hybrid. Each site is an O that was chosen at random, apart from its cell's others. \"HSE06, relaxed\" is no single point, but has each structure converged again in HSE06. At each charge DFT relaxed starting structures about the site. Where a first round of those gave a form of the wanted sort, with an even number of electrons, a learned potential proposed more. The lowest form of that sort was taken, which needn't be the lowest in the cell. Where hops were searched, it then settled, step by step, into any lower minimum that it reaches with its charge kept, either over less than 0.2 eV or, if that minimum is no hop away, by a way no higher than its lowest hop. The film wasn't annealed about it. At +1 it's the ion Cl⁻ at the chosen O's site, or within 2.5 Å of it. At −1, r²SCAN searched for a form that traps two further electrons on metals, of which one lies within 4.2 Å of that site or of the ion. Where there is none, or the level (+1/−1) lies over the conduction edge, it's a shallow donor as far as this search shows, and any such trap is at most metastable. Its starts had the ion at or beside its site, so that form and level are for an ion that has had no time to diffuse away. Parting into a neutral vacancy and a distant ion is often lower, and is estimated apart, where both were calculated. That adds the vacancy's formation energy to that of the added ion that is its cell's lowest in r²SCAN, with no interaction or barrier. Charge 0 wasn't searched, since all three traps of one electron that we tested gave it to the band in a larger cell. A formation energy has the Fermi level at the same method's conduction edge, counts Cl from ½Cl₂ and O from ½O₂ at rest, and has Kumagai and Oba's correction for a charge's images. A level (q/q′) is the Fermi level at which those charges' lowest forms tie. Unless they say otherwise, levels are counted from the same method's conduction edge in the perfect cell, with its atoms at rest, so a positive one is in the band. The valence edge is that cell's highest filled level, and a level under it means that the holes would rather be in the band. Two charges' forms may lie at different places, and what is calculated from both then includes the energy of that move. A site that has no such form, as one that traps nothing, has no value. Two sites that lead to one form count once. The methods share their sites, so they can agree on a difference that is only the sites' scatter. At 30 sites of ten such defects in three compositions, r²SCAN's search was repeated with up to twice the starts and other random shakes. Of their 55 forms, 51 kept their energy within 0.05 eV. The other four differed by 0.3 to 0.5 eV (20 to 35% of r²SCAN's mean gap), two each way, so a search can miss a lower form. The two that fell were among the five traps beside F or Cl, so the level (+1/−1) may well be too high, there by 0.15 eV. In cells four times as large, relaxed again in r²SCAN at the lower cutoff and with no new search, 55 formation energies moved by 0.13 eV, and 39 levels by 0.12 (root mean squares; both about 9% of that gap). Those of charged added O, of two holes and of two trapped electrons moved by up to 0.5. At the same structures, 16 r²SCAN levels differed in VASP by 0.04 eV, and 47 formation energies by 0.08 (root mean squares; 3 and 6% of that gap). At 15 sites this defect's formation energy at +1 was higher there, by 0.13 eV (9%) on average, for a reason that we haven't traced. From each method's conduction edge, 27 two-electron levels of added O, and of N, F or Cl in an O's place, lay on average 0.60 eV higher in r²SCAN than in the RPA with G₀W₀'s edge, and 0.42 higher in HSE06 (20 and 14% of G₀W₀'s gap). DD-PBE0's and HISS's differed from the RPA's by 2 and 4% of it (root mean squares). No energy or level of this defect in an amorphous film was compared with a measurement, so those and their trends with composition are unchecked. In crystals, the enthalpies of making ZnCl₂, GaCl₃ and InCl₃ from their metals' oxides and Cl₂, with O₂ given off, were compared with measured ones, at 298 K and with r²SCAN's harmonic modes. HSE06's were 0.06 eV off for each Cl (a root mean square; 25% of these small enthalpies), within our bar of 0.2 eV, r²SCAN's 28%, DD-PBE0's 24% and HISS's 9%. HSE06's changes between metals were off by 12% of the measured changes, within our bar of 50%. None has dispersion, which would lower these open crystals, so errors may cancel there. HSE06's gap of amorphous InGaZnO₄ is 21% under measured ones, and DD-PBE0's and HISS's are 8 to 9% over."], "members": [{"member": "In:Ga:Zn = 3:1:1, cooled at 10 K/ps", "note": "Over 5 of 8 sites, with a standard error of about 0.38. Those that have it needn't be typical. At 3 of the 8 sites r²SCAN found no trap for further electrons at the defect. At 4 of the 5 the trap is shallow in r²SCAN, and a larger cell may not hold it. Hops were searched at 8 sites, which lets a form settle lower.", "r²SCAN": 3.34, "HSE06": 3.3, "DD-PBE0": 2.97, "HISS": 3.22, "HSE06, relaxed": 3.25}, {"member": "In:Ga:Zn = 2:2:1, cooled at 10 K/ps", "note": "Over 8 of 8 sites, with a standard error of about 0.23. At 5 of the 8 the trap is shallow in r²SCAN, and a larger cell may not hold it. Hops were searched at 8 sites, which lets a form settle lower.", "r²SCAN": 3.26, "HSE06": 3.12, "DD-PBE0": 2.71, "HISS": 2.91, "HSE06, relaxed": 3.07}], "agreement": {"margin": 0.54, "all methods": {"on_each_member's_sign": {"agree": 2, "disagree": 0}, "on_each_pair's_order": {"agree": 0, "disagree": 0, "too_close_to_tell": 1}}, "HSE06 against r²SCAN": {"on_each_member's_sign": {"agree": 2, "disagree": 0}, "on_each_pair's_order": {"agree": 0, "disagree": 0, "too_close_to_tell": 1}, "mean_difference": -0.09, "mean_absolute_difference_as_percent_of_the_mean_size": 2.7, "mean_absolute_difference_in_changes_between_members_as_percent_of_their_mean_size": null}, "DD-PBE0 against r²SCAN": {"on_each_member's_sign": {"agree": 2, "disagree": 0}, "on_each_pair's_order": {"agree": 0, "disagree": 0, "too_close_to_tell": 1}, "mean_difference": -0.46, "mean_absolute_difference_as_percent_of_the_mean_size": 13.9, "mean_absolute_difference_in_changes_between_members_as_percent_of_their_mean_size": null}, "HISS against r²SCAN": {"on_each_member's_sign": {"agree": 2, "disagree": 0}, "on_each_pair's_order": {"agree": 0, "disagree": 0, "too_close_to_tell": 1}, "mean_difference": -0.235, "mean_absolute_difference_as_percent_of_the_mean_size": 7.1, "mean_absolute_difference_in_changes_between_members_as_percent_of_their_mean_size": null}, "HSE06, relaxed against r²SCAN": {"on_each_member's_sign": {"agree": 2, "disagree": 0}, "on_each_pair's_order": {"agree": 0, "disagree": 0, "too_close_to_tell": 1}, "mean_difference": -0.14, "mean_absolute_difference_as_percent_of_the_mean_size": 4.2, "mean_absolute_difference_in_changes_between_members_as_percent_of_their_mean_size": null}}}]}